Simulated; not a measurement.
{"formula": "Tm3Ni6Ga2", "space_group": "Im-3m", "property": "phonon-limited electrical resistivity", "method": {"name": "Harmonic phonons and their coupling to the electrons by linear response in r²SCAN, without spin–orbit coupling, and then the Boltzmann equation, whose result our own script scales to the converged plasma energy", "program": "our DFT code", "known_error": "In our tests it gave 0.35 to 1.6 times the measured resistivities of 37 compounds, and typically 0.85 times, but no crystal in those tests has 4f moments."}, "notes": ["The mesh of phonons stands for a supercell 15 Å wide. The electrons' smearing of 0.4 eV, with which the phonons were calculated, can hide a weak charge-density wave. For the sums over the Fermi surface, the phonons and their coupling were interpolated onto a much denser mesh.", "The wire is a square one along an edge of the cubic cell, whose walls scatter every electron diffusely. Wires in other directions may differ: in our two tests on cubic metals, they gave up to 7% more in NiAl, and about twice as much in ReO₃.", "Spin fluctuations are left out, and if they are strong here they would add to the resistivity. The 4f moments of Tm, which would scatter the carriers too, are left out.", "In our tests on 20 superconductors, λ in r²SCAN was typically 1.5 times the value inferred from experiment.", "The remaining notes are on the crystal's structure and ground state.", "Tm is calculated as trivalent, with its 4f electrons held in the core, so their moment and levels are left out. Its PAW file is pslibrary's, regenerated with an added f projector that was set by agreement with VASP."], "values": {"resistivity_300K_microohm_cm": 76, "resistivity_rise_300K_percent_per_K": 0.36, "resistivity_77K_microohm_cm": 13, "resistivity_of_8nm_wire_along_best_of_three_axes_300K_microohm_cm": 110, "current_weighted_mean_free_path_300K_nm": 4.4, "drude_lifetime_300K_fs": 13, "electronic_thermal_conductivity_by_wiedemann_franz_300K_W_per_m_K": 9.7, "plasma_energy_eV": 2.2, "root_mean_square_fermi_speed_1e6_m_per_s": 0.23, "states_of_both_spins_at_fermi_level_per_eV_per_atom": 0.55, "electron_phonon_coupling_lambda": 0.37, "transport_electron_phonon_coupling": 0.34, "phonon_energy_below_which_half_of_the_transport_coupling_lies_meV": 15, "phonon_energy_below_which_half_of_the_resistivity_at_77K_lies_meV": 14}, "structure": {"cell": {"a": 8.746}, "sites": [["Tm", "12e", 0.2932, 0, 0], ["Ni", "24h", 0, 0.3366, 0.3366], ["Ga", "8c", 0.25, 0.25, 0.25]], "relaxed_in": "r²SCAN", "starting_structure": "a calculated one from the Materials Project"}, "ground_state": {"method": "r²SCAN", "program": "our DFT code", "energy_above_hull_meV_per_atom": 0, "magnetic_order_without_4f_moments": "none"}, "notes_on_the_results": {"notes": ["In μΩ cm, the resistivity is 1207 times the transport coupling, λ_tr, over the square of the plasma energy in eV, times 0.96 for how fully 300 K excites the phonons, and times 0.95 for the rest: the current favours the states that scatter least, and the bands change within kT of the Fermi level. The rise with temperature and the value at 77 K are by Ziman's formula, which at 77 K lay 10 to 80% above the full Boltzmann equation in our tests.", "The mean free path isn't scaled to the converged plasma energy, and its convergence with the mesh for the Fermi surface wasn't checked. With an eighth of the points on the mesh for the Fermi surface, the resistivity comes out 3% lower, and the wire's differs by 1%. The density of states on the mesh for the Fermi surface is 3% below the converged one, so λ is probably about as much too low. The figure that is given for the states at the Fermi level is the converged one, and not the mesh's. The phonons' own mesh wasn't refined."]}, "run_times": {"this_property": ["Our DFT code, r²SCAN single point, 2 runs (22 atoms): 9 s (3×3×3 k-mesh) and 41 s (7×7×7 k-mesh) on 4 vCPUs (Intel Xeon).", "Our DFT code, r²SCAN relaxation (22 atoms, 5×5×5 k-mesh, 2 steps): 9 s on 16 vCPUs (Intel Xeon).", "Our DFT code, r²SCAN DFPT electron–phonon coupling with its ground state, Boltzmann resistivity and Eliashberg equations (22 atoms, 4×4×4 k-mesh, 2×2×2 q-mesh, 12×12×12 fine k- and q-mesh): 36 min on 60 vCPUs (Intel Xeon).", "Together these used 36 vCPU-hours."]}}